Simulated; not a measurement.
{"series": "Adatoms on Ta(110) with Au in a quarter of its top layer", "what_changes": "the adatom", "about": "These values are gathered from the members' own records, and the series may have further members that aren't given here. A pair of members is compared in the methods that have both. The methods disagree on it if two put it in opposite orders, each by more than any stated margin, and it's otherwise too close to tell if one is within that margin. Signs are counted likewise. A percentage is null where the mean size is within the margin. Agreement between methods doesn't show that they're right.", "quantities": [{"quantity": "barrier for hopping, in the easiest direction, in eV", "methods_and_checks": ["Plane-wave PAW in the DFT code. Sites and paths were searched on a learned potential that was corrected to each member's first method, and were converged in every semilocal one, while any hybrid's values are single points. A barrier for hopping is the highest saddle on the lowest route that was found from the adatom's lowest site to a copy of it, less that site's energy. On flat faces, mostly of metals, r²SCAN+rVV10's barriers have a median error of 26% against 87 measurements, which misses our mark of 20%. No strained, capped, alloyed or partly covered metal was among them."], "members": [{"member": "Co", "r²SCAN+rVV10": 0.846, "PBEsol": 0.991, "RPBE": 0.886}, {"member": "Cu", "r²SCAN+rVV10": 0.514, "PBEsol": 0.511, "RPBE": 0.527}, {"member": "Mo", "r²SCAN+rVV10": 1.295, "PBEsol": 1.285, "RPBE": 1.235}, {"member": "Ru", "r²SCAN+rVV10": 1.348, "PBEsol": 1.278, "RPBE": 1.221}, {"member": "W", "r²SCAN+rVV10": 1.51, "PBEsol": 1.437, "RPBE": 1.385}], "agreement": {"margin": 0.02, "all methods": {"on_each_member's_sign": {"agree": 5, "disagree": 0}, "on_each_pair's_order": {"agree": 9, "disagree": 0, "too_close_to_tell": 1}}, "PBEsol against r²SCAN+rVV10": {"on_each_member's_sign": {"agree": 5, "disagree": 0}, "on_each_pair's_order": {"agree": 9, "disagree": 0, "too_close_to_tell": 1}, "mean_difference": -0.0022, "mean_absolute_difference_as_percent_of_the_mean_size": 5.5, "mean_absolute_difference_in_changes_between_members_as_percent_of_their_mean_size": 20.2}, "RPBE against r²SCAN+rVV10": {"on_each_member's_sign": {"agree": 5, "disagree": 0}, "on_each_pair's_order": {"agree": 9, "disagree": 0, "too_close_to_tell": 1}, "mean_difference": -0.0518, "mean_absolute_difference_as_percent_of_the_mean_size": 6.6, "mean_absolute_difference_in_changes_between_members_as_percent_of_their_mean_size": 18.9}}}, {"quantity": "barrier for exchange with a surface atom, in eV", "methods_and_checks": ["Plane-wave PAW in the DFT code. Sites and paths were searched on a learned potential that was corrected to each member's first method, and were converged in every semilocal one, while any hybrid's values are single points. In an exchange the adatom takes a surface atom's place, and that atom becomes the adatom. On flat faces, mostly of metals, r²SCAN+rVV10's barriers have a median error of 26% against 87 measurements, which misses our mark of 20%. No strained, capped, alloyed or partly covered metal was among them."], "members": [{"member": "Co", "r²SCAN+rVV10": 0.933, "PBEsol": 0.829, "RPBE": 0.564}, {"member": "Cu", "r²SCAN+rVV10": 0.946, "PBEsol": 1.015, "RPBE": 0.716}, {"member": "Mo", "r²SCAN+rVV10": 1.113, "PBEsol": 1.068, "RPBE": 0.762}, {"member": "Ru", "r²SCAN+rVV10": 0.837, "PBEsol": 0.837}, {"member": "W", "r²SCAN+rVV10": 1.077, "PBEsol": 1.047, "RPBE": 0.75}], "agreement": {"margin": 0.02, "all methods": {"on_each_member's_sign": {"agree": 5, "disagree": 0}, "on_each_pair's_order": {"agree": 7, "disagree": 0, "too_close_to_tell": 3}}, "PBEsol against r²SCAN+rVV10": {"on_each_member's_sign": {"agree": 5, "disagree": 0}, "on_each_pair's_order": {"agree": 8, "disagree": 0, "too_close_to_tell": 2}, "mean_difference": -0.022, "mean_absolute_difference_as_percent_of_the_mean_size": 5.1, "mean_absolute_difference_in_changes_between_members_as_percent_of_their_mean_size": 56.2}, "RPBE against r²SCAN+rVV10": {"on_each_member's_sign": {"agree": 4, "disagree": 0}, "on_each_pair's_order": {"agree": 4, "disagree": 0, "too_close_to_tell": 2}, "mean_difference": -0.319, "mean_absolute_difference_as_percent_of_the_mean_size": 31.4, "mean_absolute_difference_in_changes_between_members_as_percent_of_their_mean_size": 65.7}}}, {"quantity": "adsorption energy, in eV", "methods_and_checks": ["Plane-wave PAW in the DFT code. Sites and paths were searched on a learned potential that was corrected to each member's first method, and were converged in every semilocal one, while any hybrid's values are single points. An adsorption energy is from the clean slab and the free atom, and is negative where the atom binds. Against 26 measured adsorption energies of metal atoms, nearly all on metals, r²SCAN+rVV10's median error is 26% (0.53 eV; always guessing the measured median gives 15%), and it binds too strongly in 21. That misses our mark of 10%."], "members": [{"member": "Co", "r²SCAN+rVV10": -4.393, "PBEsol": -5.174, "RPBE": -3.944}, {"member": "Cu", "r²SCAN+rVV10": -3.821, "PBEsol": -3.736, "RPBE": -3.016}, {"member": "Mo", "r²SCAN+rVV10": -4.609, "PBEsol": -5.548, "RPBE": -4.358}, {"member": "Ru", "r²SCAN+rVV10": -6.366, "PBEsol": -7.172, "RPBE": -5.819}, {"member": "W", "r²SCAN+rVV10": -6.165, "PBEsol": -6.868, "RPBE": -5.645}], "agreement": {"margin": 0.02, "all methods": {"on_each_member's_sign": {"agree": 5, "disagree": 0}, "on_each_pair's_order": {"agree": 10, "disagree": 0}}, "PBEsol against r²SCAN+rVV10": {"on_each_member's_sign": {"agree": 5, "disagree": 0}, "on_each_pair's_order": {"agree": 10, "disagree": 0}, "mean_difference": -0.629, "mean_absolute_difference_as_percent_of_the_mean_size": 13.1, "mean_absolute_difference_in_changes_between_members_as_percent_of_their_mean_size": 31.3}, "RPBE against r²SCAN+rVV10": {"on_each_member's_sign": {"agree": 5, "disagree": 0}, "on_each_pair's_order": {"agree": 10, "disagree": 0}, "mean_difference": 0.514, "mean_absolute_difference_as_percent_of_the_mean_size": 10.1, "mean_absolute_difference_in_changes_between_members_as_percent_of_their_mean_size": 17.6}}}]}